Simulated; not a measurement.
{"step": "Zn(C2H5)(acac)* → Zn(C2H5)* + acac*", "abbreviations": {"acac": "acetylacetonate, C5H7O2"}, "face": "Pt(111)", "about": "Part of a network of reactions for the thermal atomic layer deposition of Pt on itself. The slab was cut from the crystal at rev-vdW-DF2's lattice (a = 3.954 Å), and is 6.8 Å thick, with its lowest 50% of atoms held. In rev-vdW-DF2's tests of this slab with Cl, CO and an adatom, a finer k-mesh than the energies' moved an energy of adsorption by up to 0.02 eV (1.5%), a wider cell (where the site was the same) by 0.03 eV (1.7%), and more held layers by 0.04 eV (2.7%), where the percentages are of those energies' mean size.", "method": "Plane-wave PAW DFT in our DFT code. rev-vdW-DF2 made the structures and vibrations, from starts that learned potentials proposed, and r²SCAN+rVV10, optB88-vdW and RPBE are single points on those structures. optB88-vdW is close kin to rev-vdW-DF2, so their agreement shows little, and RPBE has no dispersion, so it binds large fragments too weakly. A star marks what is adsorbed. Each fragment is alone in its cell on a clean face, where a film that grows is crowded and rough. Energies are electronic, with no zero-point energy unless they say so. The slab is Pt100, with its lowest 50 atoms held, in a cell of 1.69 nm² by 25 Å, with a dipole correction. Its k-mesh is 2×2 shifted for structures and 2×2 shifted for energies, which are extrapolated from a Gaussian smearing of 0.2 eV. Each energy had a search for lower electronic states. rev-vdW-DF2's also tested for a magnet, and the other methods have spin only where it found one. Wavenumbers are with the slab held still, so by the reduced mass the stretch of a bond to one of its atoms is too low, by up to about half where that atom is much the lighter. Reactants and products are each at their lowest found, and apart, from runs that aren't among those timed here. Free molecules and solids were relaxed in rev-vdW-DF2 too, in cells and meshes of their own, and each method has one cutoff for them and the slab. Atoms count as bonded within 1.22 times the sum of their covalent radii plus 0.1 Å, and hollows of different stacking aren't told apart.", "search": "The learned potential PET-MAD began 32 scans, and refined the lowest, which it also tried at 24 other places. Another learned potential climbed from 32 copies of the lowest tops. A second search began from a low pose of Zn(C2H5)(acac)* that DFT had relaxed. DFT tried 2 of the lowest paths, and a lower one may exist. Moves between sites and conformers are taken to be faster than the step. One calculator jumped between all these structures, which is the likely cause of any warning on its trajectory's energy.", "known_errors": ["Against 15 barriers of small molecules on Ru, Rh, Ir and NiAl, derived from measurements (three are those of functionals that match molecular beams, one of them RPBE), the mean absolute error was 0.41 eV (46% of the mean size) in rev-vdW-DF2, 0.50 (55%) in r²SCAN+rVV10, 0.35 (39%) in optB88-vdW and 0.16 (18%) in RPBE. On average rev-vdW-DF2 put the 7 from the gas 0.56 eV (77%) too low, the 5 splittings on the surface 0.29 eV (31%) too low and the 3 recombinations 0.28 eV (22%) too high. In rev-vdW-DF2, 29 differences between them of over 0.2 eV (0.87 on average) were 58% off, and 86% had the right sign. So rev-vdW-DF2 missed our pass mark (0.2 eV and 25%, with differences under 50% off and 85% right in sign). RPBE met it. Trends between faces are barely tested. No measured case had a halogen, a precursor or a large ligand, or was on Mo or a silicide.", "In all 26 whole reactions that were checked against tabulated enthalpies (of metal halides, carbonyls and RuO₄), all four methods put the way from the gaseous precursor to the film too far uphill, by a mean 1.6 to 1.9 eV a molecule (47% to 57% of the mean size). Their spread doesn't show this error, and how it's shared among the steps is unknown.", "A random 162 steps were searched again on PET-MAD alone, about three times as hard and from another seed. In rev-vdW-DF2 its top was over 0.1 eV lower (about 14% of a typical barrier) in 24, and that much higher in 11. Only 10 of the lower ones were converged saddles that lead to the products, and those were at most 0.5 eV lower.", "As a test of the program alone, VASP made r²SCAN+rVV10 single points on the same structures for 1099 steps of smaller fragments without spin. Its barriers differed from our DFT code's by a mean 0.004 eV (0.6% of their mean size), and by at most 0.03."], "outcome": "The top is a saddle that was converged on DFT's forces, with a negative curvature along its mode. DFT relaxations from its two sides gave the structures before and after it. Those could stop at 0.05 eV/Å, so either may be a shelf and no true minimum.", "top_above_the_reactants_eV": {"rev-vdW-DF2": 0.63, "r²SCAN+rVV10": 0.91, "optB88-vdW": 0.55, "RPBE": 0.14, "range": "0.77 eV, 138% of their mean size (0.36 eV without RPBE)"}, "top_above_the_free_molecule_eV": {"rev-vdW-DF2": -1.83, "r²SCAN+rVV10": -2.33, "optB88-vdW": -1.92, "RPBE": 0.14, "range": "2.47 eV, 159% of their mean size (0.50 eV without RPBE)", "signs": "differ, but only by RPBE's"}, "reaction_energy_eV": {"rev-vdW-DF2": 0.48, "r²SCAN+rVV10": 0.72, "optB88-vdW": 0.51, "RPBE": 0.06, "range": "0.66 eV, 149% of their mean size (0.24 eV without RPBE)", "signs": "agree"}, "rates": {"about": "By transition-state theory, at kT/h over the highest in free energy of the top and the two sides, with no tunnelling, diffusion or count of equivalent paths. Where two fragments meet, a constant is per site, and is to be multiplied by both coverages. The adsorbate's atoms vibrate harmonically on a rigid slab, with imaginary modes and those under 50 cm⁻¹ raised to that, which understates the entropy of what is loosely bound.", "°C": [200, 300, 400], "forward": {"rev-vdW-DF2_zero_point_change_to_the_top_eV": -0.02, "rev-vdW-DF2_prefactor_over_the_top_at_300_°C_per_s": "2.4e+14", "log10_rate_constant_per_s": {"rev-vdW-DF2": [7.7, 9.0, 9.8], "r²SCAN+rVV10": [4.8, 6.6, 7.8], "optB88-vdW": [8.6, 9.6, 10.4], "RPBE": [13.0, 13.1, 13.1], "range": [8.2, 6.5, 5.3], "range_without_RPBE": [3.8, 3.0, 2.6]}}, "backward": {"rev-vdW-DF2_zero_point_change_to_the_top_eV": -0.01, "rev-vdW-DF2_prefactor_over_the_top_at_300_°C_per_s": "2.5e+13", "log10_rate_constant_per_s": {"rev-vdW-DF2": [11.9, 12.2, 12.4], "r²SCAN+rVV10": [11.5, 11.9, 12.2], "optB88-vdW": [13.0, 13.1, 13.1], "RPBE": [12.7, 12.6, 12.6], "range": [1.5, 1.2, 0.9], "range_without_RPBE": [1.5, 1.2, 0.9]}}, "from_the_gas": {"about": "Of an ideal gas that is trapped at every collision, and then either leaves or takes this step, on 15 sites a nm².", "collisions_per_site_and_s_at_10_Pa": [5800.0, 5300.0, 4900.0], "log10_chance_per_collision": {"rev-vdW-DF2": [0.0, 0.0, 0.0], "r²SCAN+rVV10": [0.0, 0.0, 0.0], "optB88-vdW": [0.0, 0.0, 0.0], "RPBE": [-7.4, -7.3, -7.1], "range": [7.4, 7.3, 7.1], "range_without_RPBE": [0.0, 0.0, 0.0]}}}, "in_rev-vdW-DF2": {"apart": {"Zn(C2H5)(acac)*": "Zn to 3 Pt; C to 1 Pt (×3); O to 1 Pt", "Zn(C2H5)*": "Zn to 3 Pt", "acac*": "O to 1 Pt (×2); C to 1 Pt (×2)"}, "along_the_path": {"before": {"eV_against_the_top_on_the_structures_mesh": -0.07, "parting_Zn1–O14_Å": 2.22, "bonded": "Zn to 3 Pt; C to 1 Pt; O to 1 Pt"}, "top": {"eV_against_the_top_on_the_structures_mesh": 0.0, "parting_Zn1–O14_Å": 2.51, "bonded": "Zn to 2 Pt; C to 1 Pt; O to 1 Pt"}, "after": {"eV_against_the_top_on_the_structures_mesh": -0.07, "parting_Zn1–O14_Å": 3.31, "bonded": "Zn to 3 Pt; O to 1 Pt (×2); C to 1 Pt"}}, "at_the_top": {"bonds_to_the_slab_Å": {"Zn1–Pt(s)": [2.54, 2.58], "C15–Pt(s)": [2.13], "O22–Pt(s)": [2.17]}, "own_bonds_Å": {"Zn1–C2": 1.98, "C2–C5": 1.52, "C9–C13": 1.5, "C13–O14": 1.25, "C13–C15": 1.49, "C15–C17": 1.49, "C17–C18": 1.5, "C17–O22": 1.25}, "bader_charge_e": 0.27, "bader_charges_e": {"Zn1": 0.72, "C2": -0.24, "C5": 0.04, "C9": -0.0, "C13": 0.87, "O14": -1.11, "C15": -0.08, "C17": 0.86, "C18": 0.0, "O22": -1.05}, "work_function_eV": {"clean": 5.94, "with_it": 4.93}, "d_band_centre_of_the_bonded_atoms_when_clean_eV": -2.17, "largest_move_of_a_slab_atom_Å": 0.13, "wavenumbers_cm-1": "30i 22 41 49 61 67 77 84 99 103 119 130 147 160 208 217 222 231 262 368 449 475 492 538 593 610 646 827 871 886 919 943 962 976 990 997 1025 1101 1138 1172 1202 1297 1331 1332 1360 1393 1399 1402 1412 1417 1437 1440 1491 1530 2910 2920 2935 2941 2967 2982 2989 2995 3003 3008 3041 3062", "structure_Å": "Zn1 0.00 0.00 2.14; C2 0.71 -0.06 3.98; H3 0.43 0.91 4.44; H4 0.17 -0.86 4.50; C5 2.22 -0.28 3.99; H6 2.76 0.51 3.46; H7 2.62 -0.30 5.03; H8 2.50 -1.24 3.52; C9 -3.64 -0.73 3.31; H10 -3.73 -0.51 4.39; H11 -4.57 -1.23 2.99; H12 -2.78 -1.39 3.15; C13 -3.44 0.58 2.59; O14 -2.28 1.02 2.40; C15 -4.66 1.36 2.24; H16 -5.55 0.89 2.67; C17 -4.59 2.80 2.63; C18 -5.54 3.27 3.69; H19 -5.35 2.72 4.63; H20 -6.57 3.03 3.39; H21 -5.44 4.35 3.85; O22 -3.75 3.61 2.18; Pt(s) -0.62 -1.25 0.02; Pt(s) 0.81 1.23 0.03; Pt(s) -4.84 1.19 0.13; Pt(s) -3.38 3.65 0.04"}}, "notes": ["Whatever has over nine atoms other than H is in a wider cell than the rest. Each energy is taken against its own cell's clean slab.", "No barrier was sought between the gas and its adsorbed state."], "doubts": ["Some of these results are doubtful; see the notes after them."], "notes_on_the_results": {"doubts": ["Zn(C2H5)(acac)* is 0.42 eV higher in rev-vdW-DF2 in the lowest pose found with no bond past the usual limit.", "Zn(C2H5)(acac)* has a pose 0.32 eV lower in rev-vdW-DF2 that counts as broken, though its Zn–C distance is only 2.66 Å, so its energy depends on where a bond is taken to end."]}, "run_times": ["a search for a fragment's poses with the learned potential PET-MAD (122 atoms): 1,779 s on 16 vCPUs (Intel Xeon).", "a search for a step's saddles with the learned potential PET-MAD, 2 runs (122 atoms): 2,626 to 3,467 s each on 16 vCPUs (AMD EPYC).", "rev-vdW-DF2 search for a saddle and its ends in our DFT code, with the learned potential PET-MAD choosing the steps, 3 runs (122 atoms): 1,606 to 2,615 s each on 16 vCPUs (AMD EPYC, Intel Xeon).", "rev-vdW-DF2 relaxation of a slab in our DFT code (100 atoms): 124 s on 16 vCPUs (Intel Xeon).", "rev-vdW-DF2 single point on a slab in our DFT code, with a search for lower electronic states, 3 runs (100 to 122 atoms): 39 to 890 s each on 16 vCPUs (AMD EPYC).", "r²SCAN+rVV10 single point on a slab in our DFT code, with a search for lower electronic states, 2 runs (100 to 122 atoms): 258 to 664 s each on 16 vCPUs (AMD EPYC, Intel Xeon).", "optB88-vdW single point on a slab in our DFT code, with a search for lower electronic states, 2 runs (100 to 122 atoms): 83 to 124 s each on 16 vCPUs (AMD EPYC).", "RPBE single point on a slab in our DFT code, with a search for lower electronic states, 2 runs (100 to 122 atoms): 95 to 174 s each on 16 vCPUs (Intel Xeon).", "searches for saddles and their ends with a learned potential, and not DFT (122 atoms): 34 s on one shared H100.", "rev-vdW-DF2 force constants of an adsorbate by finite differences in our DFT code, 4 runs (122 atoms): 1,074 to 1,797 s each on 16 vCPUs (AMD EPYC, Intel Xeon)."]}